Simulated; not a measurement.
{"step": "H2* → 2 H*", "covered_by": "Si*, 14 in the cell, or 14.4 a nm²", "face": "CsCl-type RuSi(110)", "about": "Part of a network of reactions for the thermal atomic layer deposition of RuSi on itself. The slab was cut from the crystal at rev-vdW-DF2's lattice (a = 2.931 Å), and is 6.3 Å thick, with its lowest 50% of atoms held and Ru and Si outermost. In rev-vdW-DF2 it had the lowest surface energy of 8 endings of 5 low-index faces that aren't polar, each in its smallest cell, at chemical potentials midway between those of the film's equilibria with its two neighbouring solids. In rev-vdW-DF2's tests of this slab with Cl, CO and an adatom, a finer k-mesh than the energies' moved an energy of adsorption by up to 0.03 eV (1.5%), a wider cell (where the site was the same) by 0.02 eV (1.1%), and more held layers by 0.04 eV (2.2%), where the percentages are of those energies' mean size. The film is taken to be this form of the crystal, though it may grow in another, or be amorphous.", "method": "Plane-wave PAW DFT in our DFT code. rev-vdW-DF2 made the structures and vibrations, from starts that learned potentials proposed, and r²SCAN+rVV10, optB88-vdW and RPBE are single points on those structures. optB88-vdW is close kin to rev-vdW-DF2, so their agreement shows little. RPBE has no dispersion, so it binds large fragments too weakly, to the slab and to each other. A star marks what is adsorbed. Energies are electronic, with no zero-point energy unless they say so. PET-MAD ran with D3 dispersion. The slab is Ru32Si32, with its lowest 32 atoms held, in a cell of 0.97 nm² by 25 Å, with a dipole correction. Its k-mesh is 2×2 shifted for structures and 3×3 for energies, which are extrapolated from a Gaussian smearing of 0.2 eV. Each energy had a search for lower electronic states. rev-vdW-DF2's also tested for a magnet, and the other methods have spin only where it found one. In a bond or a structure the slab's atoms are marked (s) and the layer's (l), and z is from the slab's highest atom under the layer alone. Atoms count as bonded within 1.22 times the sum of their covalent radii plus 0.1 Å, and hollows of different stacking aren't told apart. Wavenumbers are with the slab held still, so by the reduced mass the stretch of a bond to one of its atoms is too low, by up to about half where that atom is much the lighter. The layer is held still too, so the stretch of a heavy atom's bond to one of its light atoms can be several times too low. The layer serves as the surface. Its atoms stay near their places in the lowest arrangement found in which all touch the slab, and none of the slab's moves by over about 1.8 Å. Each energy is taken against that layer alone. Whatever the equation names is added to the whole layer. Whether such a layer would form, or last at a process's temperature, isn't tested here. Each reactant and product is at its lowest found, in a cell of its own with the whole layer. But H2* was sought by landing the free molecule, so a lower form may lie behind a barrier. A path may pass through such a form, and the values still count from the given one.", "the_layer_alone_in_rev-vdW-DF2": {"copies_by_their_bonds": {"Si to 1 Ru and 1 Si": 10, "Si to 2 Ru and 1 Si": 4}, "contacts_of_bonding_length_between_copies": {"Si–Si": 22}}, "search": "The learned potential PET-MAD began 18 scans and 40 guesses with the bonds half made, and refined the lowest. DFT tried 1 of its lowest paths, and a lower one may exist. Moves between sites are taken to be faster than the step.", "known_errors": ["Against 15 barriers of small molecules on Ru, Rh, Ir and NiAl, derived from measurements (three are those of functionals that match molecular beams, one of them RPBE), the mean absolute error was 0.41 eV (46% of the mean size) in rev-vdW-DF2, 0.50 (55%) in r²SCAN+rVV10, 0.35 (39%) in optB88-vdW and 0.16 (18%) in RPBE. On average rev-vdW-DF2 put the 7 from the gas 0.56 eV (77%) too low, the 5 splittings on the surface 0.29 eV (31%) too low and the 3 recombinations 0.28 eV (22%) too high. In rev-vdW-DF2, 29 differences between them of over 0.2 eV (0.87 on average) were 58% off, and 86% had the right sign. So rev-vdW-DF2 missed our pass mark (0.2 eV and 25%, with differences under 50% off and 85% right in sign). RPBE met it. Trends between faces are barely tested. No measured case had a halogen, a precursor or a large ligand, or was on Mo or a silicide.", "That check is of clean faces. Among spectators only two values were checked, water's binding among O on Ru and CO's barrier to burning among O on Rh (with 0.44 of a layer, against the measured 0.5), and the mean absolute error was 0.18 eV (20% of the mean size) in rev-vdW-DF2, 0.33 (37%) in r²SCAN+rVV10, 0.18 (21%) in optB88-vdW and 0.27 (30%) in RPBE. These are too few for a pass.", "A lower arrangement may exist. A fragment that is no step's reactant has seldom had such a start.", "Of 161 random states and tops on covered faces, a search twice as long from another seed found one lower by over 0.1 eV for 29 (18%), by 1.12 eV at most, and only a higher one for 25. It found one for 1 of the 2 that had none.", "In 14 random cases with no spin in the narrower cells, VASP's r²SCAN+rVV10 gave the saddles' heights over their two ends within 0.008 eV of this program's on average (1.0% of their mean size), and 0.04 eV at worst."], "outcome": "The top is a saddle that was converged on DFT's forces, with a negative curvature along its mode. DFT relaxations from its two sides gave the structures before and after it. Those could stop at 0.05 eV/Å, so either may be a shelf and no true minimum.", "top_above_the_reactants_eV": {"covered": {"rev-vdW-DF2": 0.89, "r²SCAN+rVV10": 0.81, "optB88-vdW": 0.91, "RPBE": 1.02, "range": "0.21 eV, 23% of their mean size (0.10 eV without RPBE)"}, "clean": {"rev-vdW-DF2": 0.09, "r²SCAN+rVV10": 0.09, "optB88-vdW": 0.12, "RPBE": 0.1}}, "top_above_the_free_molecule_eV": {"covered": {"rev-vdW-DF2": 0.83, "r²SCAN+rVV10": 0.76, "optB88-vdW": 0.84, "RPBE": 1.03, "range": "0.27 eV, 31% of their mean size (0.08 eV without RPBE)", "signs": "agree"}, "clean": {"rev-vdW-DF2": -0.25, "r²SCAN+rVV10": -0.39, "optB88-vdW": -0.14, "RPBE": -0.03}}, "top_above_the_products_eV": {"covered": {"rev-vdW-DF2": 1.32, "r²SCAN+rVV10": 1.23, "optB88-vdW": 1.47, "RPBE": 1.42, "range": "0.24 eV, 18% of their mean size (0.24 eV without RPBE)"}, "clean": {"rev-vdW-DF2": 0.2, "r²SCAN+rVV10": 0.17, "optB88-vdW": 0.24, "RPBE": 0.16}}, "reaction_energy_eV": {"covered": {"rev-vdW-DF2": -0.43, "r²SCAN+rVV10": -0.41, "optB88-vdW": -0.56, "RPBE": -0.41, "range": "0.15 eV, 33% of their mean size (0.15 eV without RPBE)", "signs": "agree"}, "clean": {"rev-vdW-DF2": -0.1, "r²SCAN+rVV10": -0.07, "optB88-vdW": -0.12, "RPBE": -0.05}}, "rise_of_the_top_from_the_clean_face_eV": {"rev-vdW-DF2": 1.08, "r²SCAN+rVV10": 1.15, "optB88-vdW": 0.98, "RPBE": 1.06, "range": "0.17 eV, 16% of their mean size (0.17 eV without RPBE)", "signs": "agree"}, "rates": {"about": "By transition-state theory, at kT/h over the highest in free energy of the top and the two sides, with no tunnelling, diffusion or count of equivalent paths. Where two fragments meet, a constant is per site, and is to be multiplied by both coverages. The adsorbate's atoms vibrate harmonically on a rigid slab, with imaginary modes and those under 50 cm⁻¹ raised to that, which understates the entropy of what is loosely bound. They leave out the layer's own vibrations and the entropy of its arrangements.", "°C": [200, 300, 400], "forward": {"rev-vdW-DF2_zero_point_change_to_the_top_eV": 0.01, "rev-vdW-DF2_prefactor_over_the_top_at_300_°C_per_s": "2.1e+10", "log10_rate_constant_per_s": {"rev-vdW-DF2": [1.0, 2.5, 3.5], "r²SCAN+rVV10": [1.7, 3.1, 4.1], "optB88-vdW": [0.7, 2.2, 3.3], "RPBE": [-0.4, 1.3, 2.6], "range": [2.1, 1.8, 1.5], "range_without_RPBE": [1.0, 0.9, 0.8]}}, "backward": {"rev-vdW-DF2_zero_point_change_to_the_top_eV": -0.08, "rev-vdW-DF2_prefactor_over_the_top_at_300_°C_per_s": "8.3e+12", "log10_rate_constant_per_s": {"rev-vdW-DF2": [-0.3, 2.1, 3.7], "r²SCAN+rVV10": [0.7, 2.9, 4.4], "optB88-vdW": [-1.9, 0.7, 2.6], "RPBE": [-1.4, 1.2, 2.9], "range": [2.6, 2.2, 1.8], "range_without_RPBE": [2.6, 2.2, 1.8]}}, "from_the_gas": {"about": "Of an ideal gas that is trapped at every collision, and then either leaves or takes this step, on 15 sites a nm².", "collisions_per_site_and_s_at_10_Pa": [57000.0, 52000.0, 48000.0], "log10_chance_per_collision": {"rev-vdW-DF2": [-10.8, -9.2, -8.1], "r²SCAN+rVV10": [-10.0, -8.6, -7.6], "optB88-vdW": [-10.9, -9.3, -8.2], "RPBE": [-12.9, -11.0, -9.6], "range": [2.9, 2.4, 2.0], "range_without_RPBE": [0.9, 0.7, 0.6]}}}, "in_rev-vdW-DF2": {"apart": {"H2*": "no bond to the slab", "H*": "H to 1 Si"}, "along_the_path": {"before": {"eV_against_the_top_on_the_structures_mesh": -0.93, "parting_H1–H2_Å": 0.75, "bonded": "no bond to the slab"}, "top": {"eV_against_the_top_on_the_structures_mesh": 0.0, "parting_H1–H2_Å": 0.91, "bonded": "H to 1 Si (×2)"}, "after": {"eV_against_the_top_on_the_structures_mesh": -1.0, "parting_H1–H2_Å": 3.15, "bonded": "H to 1 Si (×2)"}}, "at_the_top": {"bonds_to_the_slab_Å": {"H1–Si(l)": [1.88], "H2–Si(l)": [1.82]}, "own_bonds_Å": {"H1–H2": 0.91}, "bader_charge_e": -0.26, "bader_charges_e": {"H1": -0.07, "H2": -0.19}, "work_function_eV": {"the_layer_alone": 4.31, "with_it": 4.22}, "wavenumbers_cm-1": "658i 467 655 829 1070 1892", "structure_Å": "H1 0.00 0.00 3.58; H2 -0.14 0.86 3.86; Si(l) 0.32 -1.04 2.05; Si(l) -0.27 1.93 2.40"}}, "notes": ["H2* is bound differently on the clean face (H to 1 Ru (×2)), so the two faces' values are of unlike states."], "doubts": ["Some of these results are doubtful; see the notes after them."], "notes_on_the_results": {"doubts": ["H* moves distant atoms of the slab or the layer by up to 1.03 Å, so its energy may include a change of the face itself."]}, "run_times": ["a search for a fragment's layers with the learned potential PET-MAD (84 atoms): 1,604 s on 16 vCPUs (AMD EPYC).", "anneals by molecular dynamics, and relaxations with a learned potential, and not DFT (78 atoms): 102 s on one shared H100.", "relaxations with a learned potential, and not DFT (78 atoms): 2 s on one shared H100.", "rev-vdW-DF2 relaxation of a slab in our DFT code, 5 runs (78 atoms): 53 to 132 s each on 16 vCPUs (AMD EPYC, Intel Xeon).", "rev-vdW-DF2 single point on a slab in our DFT code, with a search for lower electronic states, 4 runs (78 to 80 atoms): 32 to 235 s each on 16 vCPUs (AMD EPYC, Intel Xeon).", "a search for a fragment's poses with the learned potential PET-MAD (80 atoms): 172 s on 16 vCPUs (Intel Xeon).", "a search for a step's saddles with the learned potential PET-MAD, 2 runs (80 atoms): 1,049 to 1,304 s each on 16 vCPUs (Intel Xeon).", "rev-vdW-DF2 search for a saddle and its ends in our DFT code, with the learned potential PET-MAD choosing the steps (80 atoms): 451 s on 16 vCPUs (Intel Xeon).", "r²SCAN+rVV10 single point on a slab in our DFT code, with a search for lower electronic states, 2 runs (78 to 80 atoms): 114 to 185 s each on 16 vCPUs (AMD EPYC, Intel Xeon).", "optB88-vdW single point on a slab in our DFT code, with a search for lower electronic states, 2 runs (78 to 80 atoms): 37 to 48 s each on 16 vCPUs (AMD EPYC, Intel Xeon).", "RPBE single point on a slab in our DFT code, with a search for lower electronic states, 2 runs (78 to 80 atoms): 26 to 68 s each on 16 vCPUs (AMD EPYC, Intel Xeon).", "rev-vdW-DF2 force constants of an adsorbate by finite differences in our DFT code (80 atoms): 146 s on 16 vCPUs (AMD EPYC)."]}